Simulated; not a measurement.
{"formula": "GdNiSn", "space_group": "Pnma", "property": "optical response and colour of a metal", "method": {"name": "r²SCAN", "program": "dft", "known_error": "In our tests on 21 metals, its reflectance near 633 nm missed the measured one by 4 percentage points in the median, but by 19 to 28 in copper, TiN and AuAl₂, and in an earlier test by 38 in VN."}, "notes": ["The spectrum is that of independent particles, without local fields or spin–orbit coupling. The free electrons' damping isn't calculated, but taken as 0.1 eV. The transitions between bands are smeared by 0.1 eV, and their lifetimes, which would smooth peaks and dips, are left out.", "A reflectance is a flat surface's at normal incidence, and the colour is that of its mirror reflection in daylight. They and ε are means over polarisations. The film is free-standing and has that mean ε, and the sunlight is AM1.5G. The sphere is far smaller than the wavelength, and a value for a range is a mean over photon energy.", "The lowest plasmon is taken as the first energy at which ε₁ rises through zero with an ε₂ under 2, or under 5 if that zero is sharp. The strongest peak of energy loss can lie far higher. Over 8 eV ε₁ often grazes zero, so the plasmon can be many eV wide, and another zero could have counted. Its energy hasn't been tested against measurement.", "The remaining notes are on the crystal's structure and ground state.", "r²SCAN can choose the wrong magnetic order in a metal."], "caution": "Some of these results are doubtful; see the notes after them.", "values": {"unscreened_plasma_energy_of_free_electrons_eV": 2.87, "least_unscreened_plasma_energy_over_polarisations_eV": 2.16, "polarisation_of_plasmon_and_onset": "along b", "lowest_plasmon_eV": 14.83, "interband_onset_eV": null, "reflectance_percent": {"450 nm": 42, "550 nm": 45, "633 nm": 47, "650 nm": 47}, "permittivity_at_633_nm": {"ε1": 3.7, "ε2": 16}, "interband_ε2": {"0.5 eV": 40, "0.75 eV": 24, "1 eV": 20, "1.25 eV": 18, "1.5 eV": 18, "2 eV": 16, "3 eV": 12, "5 eV": 8.7}, "colour_CIELAB": {"L*": 73, "a*": 0, "b*": 3, "C*": 3}, "sunlight_absorbed_by_an_opaque_piece_percent": 51, "daylight_through_a_10_nm_film_percent": 30, "width_of_hyperbolic_range_eV": 0.0, "absorption_of_a_small_sphere_in_water_um2_per_um3": {"400 to 700 nm": 16, "700 to 1350 nm": 7.0}, "mean_interband_ε2_from_800_to_2500_nm": 22}, "structure": {"cell": {"a": 7.243, "b": 4.476, "c": 7.641}, "sites": [["Gd", "4c", -0.0157, 0.25, 0.1994], ["Ni", "4c", 0.1975, 0.25, 0.5856], ["Sn", "4c", 0.3137, 0.25, 0.9129]], "relaxed_in": "r²SCAN", "starting_structure": "a measured one from the Crystallography Open Database"}, "ground_state": {"method": "r²SCAN", "program": "dft", "energy_above_hull_meV_per_atom": 0, "magnetic_order": "antiferromagnetic"}, "notes_on_the_results": {"notes": ["The free electrons' plasma energy is 2.87 eV (2.2 along a, 3.7 along b and 2.4 along c). The plasmon is given for light polarised along b, where the crystal conducts best. That polarisation's ε₁ first rises through zero at 1.19 eV, but with an ε₂ of 13 that is too damped to count as a plasmon. The lowest zero that is sharp, or has little loss, is the plasmon at 14.83 eV.", "For light polarised along b, the ε₂ of the transitions between bands is already over 1 at 0.3 eV, the lowest energy that is looked at, so no onset is given. A clear window, in which it stays under 1 just above the plasmon, is looked for only where the plasmon lies under 5 eV.", "At 633 nm, by axis, ε is 0.05 + 15i along a, 5.9 + 13i along b and 5.1 + 20i along c. Depending on the polarisation, it reflects 48% along a, 42% along b and 50% along c, a contrast of 8 points.", "The absorption of a small sphere of it in water has no strong, clear peak between 0.5 and 5 eV, but rises to 56 μm² per μm³ by 5 eV. The sphere's plasmon needs ε₁ near −3.5 and a small ε₂.", "From 4.06 eV to 5.03 eV, ε₁ is negative for one polarisation and positive for another, and that is the widest of several such stretches. But to count as hyperbolic it has to be larger in size than ε₂ in both, and no such range is 0.05 eV wide. Within that stretch it comes nearest at 4.64 eV, where ε is −0.34 + 8.7i along a, 0.96 + 9.7i along b and −1.4 + 9.0i along c.", "These are the figures of the magnetic order that is given, and can change much with that order. The plasma energy and colour can be far off if the moments are false. Its magnetic order, with its orbitals, has less symmetry than the structure, and so adds to any difference between polarisations. Domains, or warmth, would average that part out. r²SCAN misplaces the f levels of Gd, so the transitions from or to them are unreliable.", "The remaining notes are on the crystal's structure and ground state.", "Learned potentials relaxed some other structures of this formula and put them higher, and DFT didn't calculate them, so one may still be lower."]}, "run_times": {"this_property": ["r²SCAN single point with independent-particle optics (24 atoms, 192 k-points, 277 empty bands, spin-polarised): 7.1 h on 16 vCPUs (AMD EPYC)."]}}